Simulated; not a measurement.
{"formula": "InSnVF6", "space_group": "P1", "property": "effective masses", "method": {"name": "r²SCAN+U+rVV10 without spin–orbit coupling or phonons, as the bare bands' conductivity masses, averaged over each edge's carriers at 300 K", "program": "The DFT code and BoltzTraP2 26.3.1"}, "notes": ["A carrier's mass is the harmonic mean over directions.", "The distance to the next band is the least at one k-point, among the states within 0.1 eV of the edge.", "A density-of-states mass is that of one band with both spins which would hold as many carriers.", "The moments are held in their order, which a real crystal may have lost at 300 K. Another order, even of nearly the same energy, can halve or double a heavy mass.", "Values are capped at 50 mₑ. A heavier mass is only rough, and the interpolation's noise can make it far too light.", "These masses can depend strongly on the U, and with the same U two codes differed by a quarter in one of our tests. Real carriers in such a crystal may hop as small polarons, which are left out.", "Coordinates of k are in the reciprocal axes of the conventional cell.", "The remaining notes are on the crystal's structure and ground state.", "In our tests on five chlorides and bromides, the gap in r²SCAN with a U was up to 1.5 eV too narrow. We have tested no fluoride, whose gap may be several eV too narrow.", "r²SCAN+U+rVV10 can choose the wrong magnetic order, or give one to a crystal that really has none."], "caution": "Some of these results are doubtful; see the notes after them.", "values": {"electron_mass_mₑ": 24, "electron_masses_by_direction_mₑ": {"along c": 8.7, "at 22° from [110]": "over 50", "at 26° from [1−10]": "over 50"}, "electron_mass_within_layers_mₑ": 16, "electron_density_of_states_mass_mₑ": 15, "effective_density_of_conduction_states_at_300_K_per_cm3": 1.4e+21, "conduction_bottom_at": "Γ", "distance_to_the_next_conduction_band_of_its_spin_eV": 1.05, "distance_to_the_conduction_bottom_of_the_other_spin_eV": 1.22, "hole_mass_mₑ": 4.3, "hole_masses_by_direction_mₑ": {"at 14° from [01−1]": 2.3, "at 20° from [011]": 6.1, "at 21° from a": 11}, "hole_mass_within_layers_mₑ": 3.5, "hole_density_of_states_mass_mₑ": 4.5, "effective_density_of_valence_states_at_300_K_per_cm3": 2.4e+20, "valence_top_at": "near k = (0.19, −0.38, 0.33)", "distance_to_the_next_valence_band_of_its_spin_eV": 0.16, "distance_to_the_valence_top_of_the_other_spin_eV": 0.37}, "structure": {"cell": {"a": 4.821, "b": 5.713, "c": 5.623, "alpha": 114.36, "beta": 88.95, "gamma": 91.22}, "sites": [["In", "1a", 0, 0, 0], ["Sn", "1a", 0.4684, 0.331, 0.6518], ["V", "1a", 0.5683, 0.6702, 0.3449], ["F", "1a", 0.2888, 0.8154, 0.2246], ["F", "1a", 0.3854, 0.7736, 0.6814], ["F", "1a", 0.3785, 0.3293, 0.2545], ["F", "1a", 0.7585, 0.0163, 0.4694], ["F", "1a", 0.7595, 0.5447, 0.016], ["F", "1a", 0.808, 0.5083, 0.514]], "relaxed_in": "r²SCAN+U+rVV10 (U = 1 eV on V)", "starting_structure": "a calculated one from the Alexandria database"}, "ground_state": {"method": "r²SCAN+U+rVV10", "program": "dft", "energy_above_hull_meV_per_atom": 80, "magnetic_order": "ferromagnetic", "kind_of_order_is_decided_in_this_method": false}, "notes_on_the_results": {"notes": ["Electrons, whose edge lies at Γ: 8.69 mₑ along c, 140 at 22° from [110] and 240 at 26° from [1−10], with a harmonic mean of 23.7. Within the layers the mass runs from 8.69 mₑ along c to 160 normal to the ac plane, with a harmonic mean of 16.5, or 14.8 with the heavier counted as 50. Their density-of-states mass, that of one band with both spins which would hold as many carriers as all their valleys do, is 14.7 mₑ. At the edge's own wavevector, the next band of its spin lies 2.02 eV higher. Among the states within 0.1 eV of the edge, that vertical distance falls to about 1.05 eV. The other spin's edge lies about 1.22 eV higher.", "The gap of these bands, 1.63 eV, is well under HSE06's, 3.00, but HSE06 can overstate the gaps of such compounds, so either may be the nearer.", "The remaining notes are on the crystal's structure and ground state.", "The crystal's relaxation moved far from the starting structure.", "The magnetic order is undecided, since the lowest states are too close to rank with confidence.", "The gap depends on the order: in r²SCAN+U+rVV10 and on the same k-points, another state, with opposed spins and no net moment, has a gap that is 0.08 eV wider."], "on_the_method": {"known_error": "We have no test on magnets or on bands as narrow as its electrons' and holes', whose masses depend strongly on the functional and the U, and whose real carriers often hop as small polarons."}}, "run_times": {"this_property": ["r²SCAN+U+rVV10 single point with band energies, 6 runs (9 atoms, 288 k-points, spin-polarised): from 18 s (bands at 1 k-point) to 38 s (bands at 320 k-points) on 16 vCPUs (AMD EPYC), summing to 3.1 min.", "BoltzTraP2, band interpolation and Boltzmann transport (9 atoms, 5 bands, 536 irreducible k-points): 12 s on 4 vCPUs (Intel Xeon).", "Together these used 50 vCPU-minutes."]}}